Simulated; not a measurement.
{"property": "capture of carriers at a defect's level", "host": "4H-SiC", "formula": "SiC", "space_group": "P6_3mc", "defect": "an interstitial N", "symbol": "N_i", "level": "(+1/0)", "series": ["Capture at the levels of N_i in 4H-SiC", "Capture at the (+1/0) level of N_i in 4H-SiC, alone and with a neighbouring defect", "Capture at the (+1/0) level of interstitials in 4H-SiC", "Capture at the (+1/0) level of interstitial N, in several hosts"], "method": "Every value is calculated by DFT, and not measured, in our plane-wave PAW DFT code. Each is under its method's name: the screened hybrid HSE06; DD-r²SCAN, which is r²SCAN with a share of 1/ε∞ = 0.151 of unscreened exact exchange; the middle-range hybrid HISS; or plain r²SCAN, whose gap is too narrow. The cell has 160 sites, on r²SCAN's lattice, with a shifted 2×2×2 k-mesh and smooth cutoffs centred on 480 eV (HSE06 and HISS) and 510 eV (DD-r²SCAN and r²SCAN). Each charge's start came from a search of many sites, shapes and spins in r²SCAN and HSE06, on an earlier build. HSE06 relaxed those starts. To find two states that a downhill path joins, one charge's structure is then given the other charge and relaxed. Each method relaxed both states at those spins, and followed each along the line through the minima, with closed shells kept unpolarised. Lower electronic states were searched for at both minima's structures, and not at the other points. The points take a looser SCF tolerance than the default, which moved a test's energy by under 0.2 meV. Where the carrier leaves its orbital on the defect, the difference of the two curves is extended as a straight line. Levels have Kumagai and Oba's correction (Phys. Rev. B 89, 195205), and count from that method's own band edges. The ions beyond the cell are added, as a second vibration that a point charge displaces, to the relaxation energies, Huang–Rhys factors, light, barriers and cross-sections. Cross-sections follow Alkauskas, Yan and Van de Walle (Phys. Rev. B 90, 075202), on each method's anharmonic curves. All take HSE06's electron–phonon coupling with the bands within 26 meV of the edge, uncorrected for the cell's charge, and a point charge's Sommerfeld factor at HSE06's harmonic mean mass. That analysis is by our own code. There is no spin–orbit coupling, dispersion term, vibrational entropy or narrowing of the gap by vibrations.", "lab_check": {"result": "This kind missed most of the marks that were set before it was compared with measurements. Only its levels passed. The figures are HSE06's, mostly for Si, Ge and GaN, and no gate oxide or silicon nitride was checked.", "levels": "Passed in HSE06 and DD-r²SCAN, and missed in the other two. 55 of 57 were found, and missed by 0.13 eV on average (10% of the gap), and by up to 0.67. DD-r²SCAN's missed by 0.13, HISS's by 0.18 and r²SCAN's by 0.28. Differences within a host missed by 0.14 eV, which is 90% of their mean size, though those over 0.2 eV had the right sign in 93% of pairs. The only three in oxides (Ga₂O₃ and ZnO) were all about 0.4 eV too shallow (34 to 71% of their depth). HSE06's gaps of GaN and AlN are 8% too narrow, and the other hybrids' 5 to 16% too wide. Oxides' gaps may be further off.", "relaxation_energies": "Missed. 20 were too large by 0.17 eV on average (53% of the measured mean), as an offset and not a factor, and the other hybrids' were larger still. In GaN about 0.07 eV of that comes from how the measured ones are defined. Changes within a host were good to 28%, and those over 0.1 eV had the right sign in 96% of pairs. Ten phonon energies were 37% too low, largely as they leave out the ions beyond the cell.", "light": "Missed. All 16 energies were too low, by 0.45 eV on average (17%; DD-r²SCAN's missed by 12% and HISS's by 11%) and by up to 1.3 in ZnO, though changes over 0.2 eV within a host all had the right sign. Ten widths in GaN were within 11% on average, but their order was unreliable.", "cross_sections": "Missed badly. 30 of 44 got a value. The 16 that release under three times their relaxation energy were off by a median factor of 10, and by up to 10⁵. The other 14 were off by a median factor of about 6,000, and by up to 10¹⁰ or more, nearly all too low, as were all 7 at attractive centres.", "barriers": "Missed. The cross-sections' own had a value for only 11, which missed by 0.02 eV on average, or as much as their size. Of the 16 classical barriers on the curves, 8 were under 0.1 eV, and the rest were 0.12 to 2.3 eV. So a high barrier or a small cross-section here doesn't show that the real capture is slow."}, "known_error": "A random sample, of 69 levels of 25 defects, was repeated in HSE06 in a cell about twice as large, at one k-point. In gaps over 2 eV the levels moved by 0.3% of the gap on average, the relaxation energies by 1.5% of their mean and the barriers by 5% of theirs. In narrower gaps those were 1.3%, 7% and 27%, the last mostly in a few cases. Cross-sections typically moved under twofold, but at worst by over 10⁵ (in Ge). By the later, fuller set of those repeats, about one in nine distances between the minima, and one in seven Huang–Rhys factors, moved by 10% or more. Searching 26 crossings in all coordinates changed their barriers by about 20% of their mean, and lowered 5 by over 0.1 eV. In a small cell, VASP's HSE06 repeated 172 sums of the two relaxation energies to 0.3% of their mean in the wider gaps, and to 0.5% in the narrower. In one more it ended in another electronic state, and was 55% higher. A barrier that rests on an extended curve is rough. Searching 61 defects again, with three times the random moves, found a lower state at 7 of their 183 stable charges (4%).", "definitions": "Q is the mass-weighted distance along the straight line from the higher charge's minimum (x = 0) to the lower's (x = 1). A charge's relaxation energy is its energy at the other's structure above its own minimum. Its phonon energy is from the cell's curvature along Q about that minimum, and its Huang–Rhys factor counts the phonons in its relaxation. A barrier on the curves is the least classical energy at which the two states meet, with the carrier at its band's edge. Tunnelling or a crossing off the line can make a real activation energy far lower, and a repulsive centre's field adds to it. Marcus's is (released − λ)²/4λ, for the mean relaxation energy λ, where the two are within twofold. A capture is inverted if it releases more than the final charge's relaxation energy. Light's energies are vertical ones, between the level and that band's edge. They're given where they lie in the gap and both charges keep the carrier on the defect, and don't show that it glows. A width is at half height, for a Gaussian. It takes one vibration along the line for all those in the cell, and so is narrower than they would give wherever soft and stiff ones both take part. A cross-section is for direct capture by many phonons alone, into one final structure, and is the coefficient over √(3kT/m), with the density-of-states mass. It leaves out capture through excited or hydrogen-like states, other vibrations, Auger capture and light, so a real one can be far larger. The carrier is taken to be in its band, though many oxides trap holes by themselves. A host's atom between the sites, with an empty site beside it, has sometimes just swung aside by about 1 Å, with its bonds whole. A small v is a vacancy.", "band_gap_eV": {"HSE06": 3.14, "DD-r²SCAN": 3.5, "HISS": 3.68, "r²SCAN": 2.61}, "level_above_valence_band_eV": {"HSE06": 0.96, "DD-r²SCAN": 0.99, "HISS": 1.12, "r²SCAN": 0.58}, "distance_between_the_minima_u½Å": {"HSE06": 0.8, "DD-r²SCAN": 0.75, "HISS": 0.75, "r²SCAN": 0.74}, "longest_move_of_an_atom_Å": {"HSE06": 0.08, "DD-r²SCAN": 0.08, "HISS": 0.08, "r²SCAN": 0.08}, "part_of_each_relaxation_energy_from_ions_beyond_the_cell_eV": 0.09, "states": [{"charge": 1, "net_spin_μB": 0, "structure_in_HSE06": "One N lies 0.70 Å from a 4-fold site of C, with 1 C at 1.31 Å and 2 Si at 1.74 to 1.78 Å. Of the host's other atoms, these have drawn apart: Si–C from 1.90 to 2.56 Å and C–Si from 1.88 to 2.52 Å.", "relaxation_energy_eV": {"HSE06": 0.45, "DD-r²SCAN": 0.45, "HISS": 0.51, "r²SCAN": 0.39}, "phonon_energy_meV": {"HSE06": 69, "DD-r²SCAN": 73, "HISS": 79, "r²SCAN": 68}, "Huang_Rhys_factor": {"HSE06": 5.9, "DD-r²SCAN": 5.6, "HISS": 6.0, "r²SCAN": 5.1}}, {"charge": 0, "net_spin_μB": 1, "structure_in_HSE06": "One N lies 0.77 Å from a 4-fold site of C, with 1 C at 1.37 Å and 2 Si at 1.68 to 1.71 Å. Of the host's other atoms, these have drawn apart: Si–C from 1.90 to 2.50 Å and C–Si from 1.88 to 2.51 Å.", "relaxation_energy_eV": {"HSE06": 0.49, "DD-r²SCAN": 0.49, "HISS": 0.54, "r²SCAN": 0.43}, "phonon_energy_meV": {"HSE06": 74, "DD-r²SCAN": 78, "HISS": 83, "r²SCAN": 73}, "Huang_Rhys_factor": {"HSE06": 6.2, "DD-r²SCAN": 5.8, "HISS": 6.2, "r²SCAN": 5.4}}], "electron_capture": {"reaction": "N_i(+1) + e⁻ → N_i(0)", "centre": "attractive", "energy_released_eV": {"HSE06": 2.18, "DD-r²SCAN": 2.51, "HISS": 2.56, "r²SCAN": 2.03}, "barrier_rests_on_an_extended_curve_in": "DD-r²SCAN and HISS", "Marcus's_barrier_eV": {"HSE06": 1.56, "DD-r²SCAN": 2.24, "HISS": 1.98, "r²SCAN": 1.61}, "emitted_light_eV": {"HSE06": 1.69, "DD-r²SCAN": 2.02, "HISS": 2.02, "r²SCAN": 1.6}, "its_width_at_0_K_eV": {"HSE06": 0.47, "DD-r²SCAN": 0.48, "HISS": 0.52, "r²SCAN": 0.45}, "absorbed_light_that_frees_the_carrier_eV": {"HSE06": 2.62, "DD-r²SCAN": 2.96, "HISS": 3.07, "r²SCAN": 2.42}, "doubts_on_the_cross_section": "In HSE06 the capture releases over three times its relaxation energy, where one vibration gives far too little, and other routes usually take over. An attractive centre often captures much faster through its hydrogen-like states.", "direct_multiphonon_cross_section_at_300_K_cm²": {"HSE06": 1.4e-22, "DD-r²SCAN": "under 1e-24", "HISS": 3.8e-24, "r²SCAN": 2.3e-22}, "in_HSE06": {"coupling_eV_per_u½Å": 0.018, "coupling_taken_at": "N_i(0)", "Sommerfeld_factor_at_300_K": 9.5, "coefficient_at_300_K_cm³_per_s": 2.8e-15, "cross_section_cm²": {"150 K": 1.3e-22, "450 K": 3.5e-22}, "its_activation_energy_near_300_K_eV": 0.03}}, "hole_capture": {"reaction": "N_i(0) + h⁺ → N_i(+1)", "centre": "neutral", "energy_released_eV": {"HSE06": 0.96, "DD-r²SCAN": 0.99, "HISS": 1.12, "r²SCAN": 0.58}, "barrier_on_the_curves_eV": {"r²SCAN": 0.03}, "Marcus's_barrier_eV": {"HSE06": 0.13, "DD-r²SCAN": 0.15, "HISS": 0.17, "r²SCAN": 0.02}, "emitted_light_eV": {"HSE06": 0.52, "DD-r²SCAN": 0.55, "HISS": 0.62, "r²SCAN": 0.19}, "its_width_at_0_K_eV": {"HISS": 0.48}, "absorbed_light_that_frees_the_carrier_eV": {"HSE06": 1.45, "DD-r²SCAN": 1.48, "HISS": 1.66, "r²SCAN": 1.01}, "doubts_on_the_cross_section": "With the coupling at N_i(0) instead, HSE06 gives 4.3e-18 cm².", "direct_multiphonon_cross_section_at_300_K_cm²": {"HSE06": 1.4e-16, "DD-r²SCAN": 1.1e-16, "HISS": 8.4e-17, "r²SCAN": 1.1e-15}, "its_range_among_the_hybrids_in_decades": 0.2, "in_HSE06": {"coupling_eV_per_u½Å": 0.026, "coupling_taken_at": "N_i(+1)", "Sommerfeld_factor_at_300_K": 1.0, "coefficient_at_300_K_cm³_per_s": 1.3e-09, "cross_section_cm²": {"150 K": 1.8e-16, "450 K": 1.5e-16}, "its_activation_energy_near_300_K_eV": 0.0}}, "agreement_between_methods": {"the_level_lies": {"in the gap's lower half": "HSE06, DD-r²SCAN, HISS and r²SCAN"}, "the_lower_barrier_on_the_curves_is": {"the hole's": "HSE06, DD-r²SCAN, HISS and r²SCAN"}, "the_electron's_capture_is": {"inverted": "HSE06, DD-r²SCAN, HISS and r²SCAN"}, "the_hole's_capture_is": {"inverted": "HSE06, DD-r²SCAN, HISS and r²SCAN"}, "range_of_λ_among_the_hybrids_as_percent_of_its_mean": 12}, "atoms_in_HSE06": {"orbital_that_takes_the_carrier": "By Löwdin's projections at x = 0.5 and one k-point, which can make like atoms differ, it has 62% on C1 (mostly p) and 8% on N1 (mostly p), and 2% on the half of the atoms that is furthest from the defect.", "bonds_and_near_distances_that_change_most_Å_from_+1_to_0": ["Si2–N1 1.775 → 1.711", "C1–N1 1.313 → 1.372", "Si1–N1 1.739 → 1.685", "C1–Si4 1.836 → 1.790", "Si3–C1 1.837 → 1.791", "C2–Si5 1.882 → 1.846"], "columns": "atom | place at x = 0, in Å from the defect's middle | move to x = 1, in Å | moments at x = 0 and 1, in μB | Bader charges likewise", "nearest_atoms": ["N1 | 0.00 0.00 0.00 | 0.04 0.06 -0.04 | 0.00 0.10 | -1.97 -2.03", "C1 | 0.03 -1.04 0.80 | 0.00 -0.01 -0.04 | 0.00 0.49 | -0.60 -1.09", "Si1 | 0.01 -0.43 -1.69 | 0.02 0.02 0.03 | 0.00 0.04 | 2.94 2.95", "Si2 | 0.06 1.46 1.00 | -0.02 -0.02 -0.03 | 0.00 0.03 | 2.93 2.96", "Si3 | -1.67 -1.64 1.16 | 0.05 0.03 0.00 | 0.00 0.05 | 2.88 2.89", "Si4 | 1.73 -1.59 1.22 | -0.05 -0.02 -0.04 | 0.00 0.05 | 2.88 2.89", "C2 | 1.58 -3.27 0.43 | 0.03 -0.04 0.01 | 0.00 0.03 | -2.81 -2.87", "Si5 | 3.13 -4.12 1.06 | 0.00 -0.01 0.00 | 0.00 0.01 | 2.87 2.88"]}, "curves_in_HSE06": {"columns": "x | Q in u½Å | the cell's energy in eV above its own minimum, of N_i(+1) | of N_i(0). Brackets mark a point that the curve leaves out, as one charge's electrons are changing their state there or before it, and a dash one that wasn't obtained.", "points": ["-2.70 | -2.15 | 2.587 | (4.663)", "-1.97 | -1.57 | 1.394 | 3.252", "-1.29 | -1.02 | 0.599 | 2.000", "-0.62 | -0.50 | 0.141 | 1.035", "0.00 | 0.00 | 0.000 | 0.400", "0.25 | 0.20 | 0.023 | 0.227", "0.50 | 0.40 | 0.090 | 0.101", "0.75 | 0.60 | 0.202 | 0.026", "1.00 | 0.80 | 0.357 | 0.000", "1.59 | 1.26 | 0.890 | 0.143", "2.20 | 1.75 | 1.689 | 0.603", "2.82 | 2.25 | 2.738 | 1.401", "3.48 | 2.77 | 4.081 | 2.599"]}, "host_crystal": {"primitive_cell_Å": ["3.0779 0.0000 0.0000", "-1.5390 2.6655 0.0000", "0.0000 0.0000 10.0772"], "supercell_matrix": [[0, 4, 0], [2, -1, -1], [-5, -2, 0]], "nearest_image_Å": 12.3, "means_over_directions_in_r²SCAN": {"optical_permittivity": 6.64, "static_permittivity": 10.0, "mean_longitudinal_optical_phonon_meV": 121}, "masses_of_one_band_and_valley_in_HSE06": {"electron": {"density_of_states": 0.35, "harmonic_mean": 0.34}, "hole": {"density_of_states": 1.6, "harmonic_mean": 0.68}}}, "run_times": ["HSE06 relaxation and search for lower electronic states in our DFT code, 3 runs (161 atoms): 25 to 40 s each on one H200.", "HSE06 in our DFT code: both charges' relaxations, the points of both curves, and the searches for lower electronic states (161 atoms): 240 s on one H200.", "HSE06 relaxation of the perfect supercell, and band edges in the primitive cell, in our DFT code (160 atoms): 14 s on one H200.", "HSE06 electron–phonon couplings with the band edges in our DFT code (161 atoms): 140 s on one H200.", "DD-r²SCAN in our DFT code: both charges' relaxations, the points of both curves, and the searches for lower electronic states (161 atoms): 363 s on one H200.", "DD-r²SCAN relaxation of the perfect supercell, and band edges in the primitive cell, in our DFT code (160 atoms): 15 s on one H200.", "HISS in our DFT code: both charges' relaxations, the points of both curves, and the searches for lower electronic states (161 atoms): 355 s on one H200.", "HISS relaxation of the perfect supercell, and band edges in the primitive cell, in our DFT code (160 atoms): 38 s on one H200.", "r²SCAN in our DFT code: both charges' relaxations, the points of both curves, and the searches for lower electronic states (161 atoms): 2,035 s on 32 vCPUs (Intel Xeon).", "r²SCAN relaxation of the perfect supercell, and band edges in the primitive cell, in our DFT code (160 atoms): 17 s on 32 vCPUs (AMD EPYC)."]}